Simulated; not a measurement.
{"formula": "NH4NiWSe4", "space_group": "P1", "property": "Bader charges", "method": {"name": "r²SCAN+rVV10, with Bader's analysis of the density", "program": "our DFT code", "known_error": "In our tests on over 100 crystals, our DFT code's and VASP's mean charges of an element differed by 0.01 e in the median, and by about 0.3 e at most, in perchlorates, where our DFT code's match a calculation with all the electrons."}, "notes": ["Sites are numbered by element in the order of the structure's list, and are given only where an element's atoms differ by 0.05 e or more.", "A Bader charge is not an oxidation state: in a salt it's usually smaller, and in an alloy it also counts how the atoms share the space.", "Our own script averages the atoms' charges, and gives any maximum of the density on a bond between two like atoms of a non-metal or metalloid to those atoms.", "The values leave out spin–orbit coupling.", "The remaining notes are on the crystal's structure and ground state.", "r²SCAN's large moments can open a gap in a chalcogenide or pnictide of Fe, Co or Ni that is really a metal, as FeSe is, though a real gap may also be over twice as wide.", "r²SCAN+rVV10 can choose the wrong magnetic order, or give one to a crystal that really has none."], "values": {"mean_charges_e": {"N": -1.14, "H": 0.48, "Ni": 0.37, "W": 1.36, "Se": -0.63}, "charges_of_unlike_sites_e": {"Se1": -0.64, "Se2": -0.6, "Se3": -0.68, "Se4": -0.61}, "mean_basin_volumes_Å3": {"N": 15.5, "H": 3.3, "Ni": 13.6, "W": 16.6, "Se": 32.3}}, "structure": {"cell": {"a": 5.518, "b": 6.383, "c": 6.535, "alpha": 76.96, "beta": 64.91, "gamma": 64.73}, "sites": [["N", "1a", 0, 0, 0], ["H", "1a", 0.0581, 0.0356, 0.8269], ["H", "1a", 0.1812, 0.9057, 0.0377], ["H", "1a", 0.8709, 0.905, 0.056], ["H", "1a", 0.8898, 0.1544, 0.0794], ["Ni", "1a", 0.2605, 0.4959, 0.501], ["W", "1a", 0.7543, 0.4958, 0.4992], ["Se", "1a", 0.1989, 0.1809, 0.4255], ["Se", "1a", 0.3974, 0.4012, 0.8124], ["Se", "1a", 0.62, 0.5898, 0.1824], ["Se", "1a", 0.8112, 0.8086, 0.5754]], "relaxed_in": "r²SCAN+rVV10", "starting_structure": "a calculated one from the Alexandria database"}, "ground_state": {"method": "r²SCAN+rVV10", "program": "our DFT code", "energy_above_hull_meV_per_atom": 43, "magnetic_order": "antiferromagnetic"}, "run_times": {"this_property": ["Our DFT code, r²SCAN+rVV10 single point with Bader charges (22 atoms, 126 k-points, spin-polarised): 3.7 min on 16 vCPUs (Intel Xeon)."]}}